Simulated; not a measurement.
{"formula": "Ag4TeO5", "space_group": "I4/m", "property": "elastic stiffness", "method": {"name": "r²SCAN, from the stresses under strains of about 1% with the atoms relaxed, at 0 K", "program": "dft", "known_error": "In our tests of r²SCAN on semiconductors and insulators without moments, the bulk modulus was typically 6% from the measured one (167 crystals), and the shear modulus 4%, mostly too high (57). The strained cells have tetrahedra with Blöchl's correction."}, "notes": ["The constants are the independent ones, in Voigt's notation, with x along a and y in the plane of a and b.", "The first three moduli are a polycrystal's, as Hill's means of Reuss's and Voigt's bounds, and they give the sound speeds and the Debye temperature. The hydrostatic bulk modulus is a single crystal's, in the limit of zero pressure. The minimum conductivity is Cahill's estimate of what vibrations alone would carry in the same solid fully disordered, at high temperature, and isn't the crystal's.", "An elastically stable crystal can still have unstable vibrations.", "The values leave out spin–orbit coupling.", "The remaining notes are on the crystal's structure and ground state.", "r²SCAN puts Cu's and Ag's filled d levels too high, so such a compound's gap is typically 0.8 to 1.5 eV too narrow, and can close."], "structure": {"cell": {"a": 8.395, "c": 3.902}, "sites": [["Ag", "8h", 0.1421, 0.3822, 0], ["Te", "2a", 0, 0, 0], ["O", "2b", 0, 0, 0.5], ["O", "8h", 0.0848, 0.7866, 0]], "relaxed_in": "r²SCAN", "starting_structure": "a calculated one from the Alexandria database"}, "values": {"bulk_modulus_GPa": 92.6, "shear_modulus_GPa": 33.5, "young_modulus_GPa": 89.6, "poisson_ratio": 0.34, "elastically_stable": true, "elastic_constants_GPa": {"C11": 116, "C12": 58.6, "C13": 76.5, "C33": 231, "C44": 29.0, "C66": 31.9, "C16": 1.8}, "density_g_per_cm3": 7.72, "hydrostatic_bulk_modulus_GPa": 86.7, "bulk_modulus_bounds_GPa": [86.7, 98.6], "shear_modulus_bounds_GPa": [32.1, 34.8], "universal_anisotropy_index": 0.55, "bulk_over_shear_modulus": 2.77, "young_moduli_along_x_y_z_GPa": [78.6, 78.6, 164], "linear_compressibilities_along_x_y_z_per_TPa": [5.38, 5.38, 0.76], "longitudinal_sound_speed_km_per_s": 4.22, "transverse_sound_speed_km_per_s": 2.08, "mean_sound_speed_km_per_s": 2.34, "debye_temperature_K": 291, "minimum_lattice_thermal_conductivity_W_per_m_K": 0.81}, "ground_state": {"method": "r²SCAN", "program": "dft", "energy_above_hull_meV_per_atom": 18, "magnetic_order": "none"}, "notes_on_the_results": {"notes": ["The remaining notes are on the crystal's structure and ground state.", "The crystal's relaxation began in space group I4 with 10 atoms in the primitive cell, and ended within 0.03 Å of the higher symmetry of space group I4/m.", "Another structure of this formula, one from the Materials Project in space group C2/c, lies 8 meV per atom below the crystal."]}, "run_times": {"this_property": ["r²SCAN relaxation in a fixed cell for the elastic constants, 5 runs (10 atoms, 17×17×17 k-mesh): from 30 s (1 step) to 3.4 min (6 steps) on 16 vCPUs, summing to 8.1 min.", "r²SCAN single point for the elastic constants (10 atoms, 17×17×17 k-mesh): 26 s on 16 vCPUs (AMD EPYC).", "Together these used 2.3 vCPU-hours."]}}